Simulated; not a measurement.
{"material": "amorphous SiO₂/largely crystalline HfO₂ with an oxide layer of 50% Al and 50% Sc", "family": "dipole layers between amorphous silica and largely crystalline hafnia", "design": {"dopant": "Sc", "codopant": "Al", "share": 50}, "added_cations_1e14_per_cm2": {"Al": 3.63, "Sc": 3.63}, "method": "Learned potentials made this structure. NEP89 quenched the two films, and PET-MAD relaxed them, and then, with every mass set to 25 u, melted the middle of the stack at 5000 K, held it at 3200 K for 4.5 ps, cooled it to 1400 K in 9 ps and then to 100 K, and relaxed it. r²SCAN at 500 eV (PAW, Γ point, dipole correction) then relaxed it for up to 12 steps, towards 0.12 eV/Å. Atoms tagged 0 stayed where the potentials put them, and those tagged 2 moved as one body. The undoped stacks' and crystalline oxides' values were calculated beforehand in the DFT code, with the same PAW files. A threshold shift is the vacuum step of a blank, which is the same stack with a layer of HfO₂, less this stack's.", "check_against_measurements": "This method missed its check: for six elements, differences between mean shifts were 0.32 V off, where 0.25 was allowed and predicting no change gives 0.44. That supports a large change's direction, and not its size. The other quantities are unchecked. Measured with Al alone, in other stacks: +40 mV for each 10¹⁴/cm² (Suarez-Segovia et al., IEEE Electron Device Letters), and +0.12 V for 0.56 nm of its oxide (Zheng et al., IEEE Transactions on Electron Devices, 2022). Measured with Sc alone, in other stacks: −0.05 V for a whole film of its oxide, with fixed charge taken out (Adachi et al., ECS Transactions 11(4), 157, 2007).", "limits": "There is no silicon channel, gate metal or fixed charge, and the layer was put at the interface by hand. The potentials have no explicit long-range electrostatics. PET-MAD's energies favour large dipoles more than r²SCAN's do, so it probably exaggerates differences between layers. The slab's free faces can set its gap. The melt's height is fixed by an assumed volume for each oxide, which the added thickness mostly repeats.", "note": "This is one small glass. Its step scatters from glass to glass by 0.6 to 1.2 V, depending on the layer, so only the mean of many is a prediction. A state's shares are as the DFT code divides it among the atoms, and another division would give other shares.", "zero_of_the_shifts": "The blank only adds HfO₂ to HfO₂, which should shift nothing, yet its vacuum step lies 0.26 ± 0.05 V from that of the stack with no layer, for an unknown cause. So the zero of these shifts is unsure by about that much, and those from the blank were mostly more negative than the measured ones. This layer's mean shift is negative from the blank and positive from the stack with no layer, so the calculation doesn't show which way it moves a threshold.", "threshold_shift_of_all_cells_V": {"mean": -0.108, "standard_error": 0.071, "cells": 127, "mean_from_the_stack_with_no_layer": 0.156}, "r2SCAN": {"vacuum_step_hafnia_less_silica_eV": -1.198, "slab_gap_eV": 4.075, "highest_filled_state_shares": {"O": 0.93, "Si": 0.07, "Hf": 0.0, "Al": 0.0, "Sc": 0.0}, "lowest_empty_state_shares": {"O": 0.4, "Si": 0.0, "Hf": 0.57, "Al": 0.0, "Sc": 0.02}, "threshold_shift_V": -0.41, "largest_force_left_eV_per_angstrom": 0.259, "dopants": {"Al": {"effective_coordination_number": 4.16, "oxygen_bond_angstrom": 1.803, "share_of_its_oxygens_on_Si": 0.5, "share_of_its_oxygens_on_Hf": 0.71}, "Sc": {"effective_coordination_number": 5.0, "oxygen_bond_angstrom": 2.071, "share_of_its_oxygens_on_Si": 0.18, "share_of_its_oxygens_on_Hf": 0.82}}, "Si_O_Si_bridges": 42, "oxygens_on_one_Si": 11, "O_O_bonds": 0}, "structure_from_the_learned_potentials": {"cell_angstrom": [10.5, 10.5, 29.0], "elements": "O O O Si O Si O Si O O O Si Si O Si O Si O O Si O O O Si Si O O O Si Si O Si O Si O Si O Si O Si O O Si O Si O O O O Si O O O O O O O O O O Si O Si O Si O O O O O Si O Hf Hf O Hf O O O O O O Hf O Hf Hf O Hf O Hf O O O O O Hf Hf Hf O O Hf O Hf O O O O Hf Hf O O O Hf O O O Hf O O Hf O O O Hf O O O O O O Hf O Hf O O O Hf O O Hf O O Hf O O O O O Al Al O Al Sc O O O Al Sc O O O Sc O Sc", "tags": "11101001101000111110100100000011100101010110010010110101001111001000111022211212212212111122111211121212112121212212112221222121211121221212122111111111111111111111", "positions_angstrom": [[2.372, 5.436, 9.892], [4.704, 2.12, 11.706], [4.391, 0.253, 9.964], [3.048, 6.274, 8.664], [6.007, 6.118, 10.248], [3.704, 4.766, 6.198], [3.866, 1.414, 7.709], [4.559, 0.538, 11.562], [1.397, 9.978, 14.188], [5.513, 8.206, 5.584], [8.104, 5.855, 12.072], [8.765, 9.824, 6.516], [5.03, 0.634, 8.526], [2.208, 0.648, 5.76], [2.528, 0.551, 13.854], [5.91, 10.297, 12.032], [5.7, 7.354, 9.233], [8.396, 9.849, 11.443], [8.546, 1.554, 10.022], [8.962, 6.721, 6.708], [4.236, 5.924, 14.617], [8.94, 5.704, 7.987], [10.147, 10.12, 5.672], [3.088, 4.984, 14.068], [7.987, 1.631, 8.503], [7.657, 6.452, 5.737], [0.04, 3.918, 9.144], [5.44, 9.821, 7.634], [5.764, 9.775, 6.027], [8.961, 4.293, 8.784], [2.55, 4.056, 15.373], [6.928, 9.183, 11.501], [1.503, 3.164, 11.029], [3.611, 1.467, 6.108], [2.461, 5.691, 5.595], [8.034, 6.952, 13.268], [8.666, 0.412, 7.706], [0.786, 2.432, 12.254], [1.766, 6.825, 7.842], [1.121, 9.391, 9.317], [6.324, 6.992, 7.781], [7.964, 4.353, 10.034], [4.984, 3.371, 12.671], [6.371, 1.542, 8.576], [6.106, 6.777, 6.176], [10.294, 1.187, 11.946], [8.414, 3.063, 7.854], [5.112, 5.533, 5.772], [2.043, 8.554, 10.173], [1.471, 6.856, 6.233], [6.405, 8.594, 10.06], [10.358, 10.149, 9.873], [4.819, 0.511, 5.432], [3.583, 4.194, 12.763], [8.879, 8.308, 7.112], [6.152, 4.2, 11.961], [3.632, 4.993, 7.819], [3.628, 3.132, 5.786], [8.153, 2.523, 14.712], [1.84, 1.938, 13.358], [9.383, 0.458, 10.843], [7.065, 8.112, 12.7], [1.202, 9.896, 6.178], [1.726, 8.403, 5.699], [7.034, 5.157, 11.055], [1.096, 9.805, 7.783], [4.09, 7.516, 8.862], [7.354, 10.024, 5.7], [0.229, 5.518, 11.315], [1.622, 5.696, 13.801], [1.045, 4.583, 10.306], [10.402, 6.494, 5.966], [4.052, 9.448, 23.134], [9.309, 9.444, 23.146], [5.199, 0.695, 23.568], [4.992, 9.527, 19.462], [1.508, 4.457, 19.816], [0.272, 2.443, 21.75], [1.899, 7.648, 15.479], [5.524, 5.947, 21.749], [5.195, 4.198, 23.564], [6.292, 9.593, 17.928], [4.048, 5.945, 23.134], [8.055, 2.444, 21.563], [0.153, 8.582, 14.85], [1.39, 0.695, 22.032], [2.193, 2.426, 17.61], [1.089, 5.834, 15.967], [9.84, 5.047, 14.831], [5.589, 4.276, 18.012], [0.275, 9.445, 21.751], [8.05, 5.947, 21.563], [3.397, 1.03, 15.191], [9.272, 9.387, 18.826], [5.403, 2.979, 14.16], [1.384, 7.694, 22.028], [3.022, 2.164, 19.521], [0.214, 2.902, 17.923], [8.707, 6.386, 18.589], [2.758, 0.7, 23.507], [2.949, 8.289, 17.154], [10.452, 7.69, 23.562], [3.072, 5.89, 19.354], [5.194, 7.696, 23.565], [2.155, 6.29, 17.645], [4.319, 0.878, 19.902], [8.013, 0.696, 23.525], [7.726, 8.184, 18.547], [4.049, 2.445, 23.136], [10.385, 2.335, 15.912], [2.798, 5.942, 21.545], [1.267, 9.304, 17.468], [1.386, 4.193, 22.029], [2.803, 9.456, 21.546], [7.191, 7.364, 16.827], [5.53, 9.448, 21.755], [7.955, 2.276, 19.557], [9.208, 9.799, 15.387], [2.755, 4.197, 23.502], [9.306, 2.441, 23.146], [0.27, 5.942, 21.746], [10.463, 4.755, 17.367], [8.009, 7.696, 23.52], [6.64, 4.196, 22.045], [10.452, 4.192, 23.564], [3.672, 7.905, 19.144], [2.802, 2.443, 21.546], [9.597, 3.559, 19.508], [2.756, 7.697, 23.497], [1.349, 0.835, 19.828], [0.614, 9.408, 19.281], [9.081, 1.579, 17.968], [9.304, 5.942, 23.145], [4.565, 8.527, 15.841], [8.008, 4.195, 23.519], [8.058, 9.453, 21.564], [8.702, 1.019, 16.061], [10.456, 0.692, 23.566], [6.378, 7.932, 19.958], [6.644, 0.697, 22.049], [7.378, 6.368, 14.601], [5.529, 2.446, 21.756], [6.639, 7.696, 22.046], [7.061, 4.227, 16.558], [1.019, 7.501, 19.908], [4.828, 2.839, 16.8], [4.807, 5.995, 17.626], [3.792, 10.094, 17.781], [6.481, 2.844, 15.491], [9.68, 3.329, 14.625], [10.348, 3.536, 13.016], [0.0, 5.49, 13.026], [10.155, 5.566, 19.571], [3.422, 0.022, 12.594], [6.712, 1.152, 16.132], [9.682, 7.294, 13.419], [3.212, 2.574, 16.114], [5.143, 10.345, 16.413], [6.865, 0.712, 19.978], [10.069, 7.164, 16.2], [3.996, 4.034, 19.315], [8.505, 5.898, 16.468], [6.74, 3.827, 19.614], [5.584, 6.815, 15.72]]}, "structure_after_r2SCAN": {"cell_angstrom": [10.5, 10.5, 29.0], "elements": "O O O Si O Si O Si O O O Si Si O Si O Si O O Si O O O Si Si O O O Si Si O Si O Si O Si O Si O Si O O Si O Si O O O O Si O O O O O O O O O O Si O Si O Si O O O O O Si O Hf Hf O Hf O O O O O O Hf O Hf Hf O Hf O Hf O O O O O Hf Hf Hf O O Hf O Hf O O O O Hf Hf O O O Hf O O O Hf O O Hf O O O Hf O O O O O O Hf O Hf O O O Hf O O Hf O O Hf O O O O O Al Al O Al Sc O O O Al Sc O O O Sc O Sc", "tags": "11101001101000111110100100000011100101010110010010110101001111001000111022211212212212111122111211121212112121212212112221222121211121221212122111111111111111111111", "positions_angstrom": [[2.371, 5.416, 9.885], [4.723, 2.227, 11.615], [4.361, 0.287, 9.961], [3.048, 6.274, 8.664], [6.05, 6.162, 10.249], [3.704, 4.766, 6.198], [3.866, 1.414, 7.709], [4.539, 0.646, 11.547], [1.371, 10.018, 14.22], [5.513, 8.206, 5.584], [8.14, 5.914, 12.073], [8.765, 9.824, 6.516], [5.03, 0.634, 8.526], [2.208, 0.648, 5.76], [2.423, 0.648, 13.85], [5.902, 10.393, 11.988], [5.696, 7.372, 9.226], [8.382, 9.819, 11.318], [8.535, 1.58, 10.021], [8.962, 6.721, 6.708], [4.082, 6.063, 14.313], [8.94, 5.704, 7.987], [10.147, 10.12, 5.672], [2.908, 5.086, 13.896], [7.987, 1.631, 8.503], [7.657, 6.452, 5.737], [0.04, 3.918, 9.144], [5.44, 9.821, 7.634], [5.764, 9.775, 6.027], [8.961, 4.293, 8.784], [2.415, 4.202, 15.261], [6.884, 9.243, 11.45], [1.394, 3.185, 11.075], [3.611, 1.467, 6.108], [2.461, 5.691, 5.595], [8.007, 7.062, 13.247], [8.666, 0.412, 7.706], [0.621, 2.498, 12.291], [1.766, 6.825, 7.842], [1.122, 9.415, 9.324], [6.324, 6.992, 7.781], [7.969, 4.364, 10.052], [4.862, 3.493, 12.605], [6.371, 1.542, 8.576], [6.106, 6.777, 6.176], [10.161, 1.213, 12.032], [8.414, 3.063, 7.854], [5.112, 5.533, 5.772], [1.965, 8.469, 10.145], [1.471, 6.856, 6.233], [6.35, 8.651, 10.022], [10.481, 10.323, 9.913], [4.819, 0.511, 5.432], [3.429, 4.262, 12.606], [8.879, 8.308, 7.112], [6.114, 4.313, 12.014], [3.632, 4.993, 7.819], [3.628, 3.132, 5.786], [7.828, 2.663, 14.661], [1.674, 2.02, 13.408], [9.371, 0.486, 10.846], [6.988, 8.177, 12.66], [1.202, 9.896, 6.178], [1.726, 8.403, 5.699], [7.05, 5.189, 11.072], [1.096, 9.805, 7.783], [4.09, 7.516, 8.862], [7.354, 10.024, 5.7], [0.148, 5.569, 11.224], [1.405, 5.687, 13.665], [1.018, 4.604, 10.305], [10.402, 6.494, 5.966], [3.51, 9.518, 23.013], [8.767, 9.513, 23.025], [4.657, 0.765, 23.447], [4.675, 9.67, 19.306], [1.012, 4.375, 19.73], [-0.27, 2.513, 21.629], [1.788, 7.508, 15.351], [4.982, 6.016, 21.628], [4.653, 4.267, 23.442], [6.004, 9.724, 17.8], [3.506, 6.014, 23.013], [7.513, 2.513, 21.442], [0.117, 8.762, 15.167], [0.848, 0.765, 21.911], [1.848, 2.581, 17.488], [0.826, 5.796, 15.85], [9.604, 5.105, 14.764], [5.186, 4.646, 17.855], [-0.267, 9.514, 21.63], [7.508, 6.016, 21.442], [3.245, 1.163, 15.205], [9.086, 9.384, 18.656], [5.122, 3.108, 14.128], [0.842, 7.763, 21.907], [2.612, 2.43, 19.409], [-0.186, 2.927, 17.926], [8.241, 6.452, 18.498], [2.216, 0.769, 23.386], [2.94, 8.066, 16.942], [9.91, 7.759, 23.44], [2.493, 6.086, 19.364], [4.652, 7.765, 23.444], [1.851, 6.241, 17.538], [3.791, 1.003, 19.623], [7.471, 0.765, 23.404], [7.398, 8.315, 18.415], [3.507, 2.514, 23.015], [10.037, 2.409, 15.887], [2.256, 6.011, 21.424], [1.017, 9.177, 17.119], [0.844, 4.263, 21.908], [2.261, 9.525, 21.425], [6.983, 7.559, 16.642], [4.988, 9.518, 21.634], [7.405, 2.388, 19.42], [9.02, 9.941, 15.375], [2.213, 4.266, 23.381], [8.764, 2.51, 23.025], [-0.272, 6.012, 21.625], [10.094, 4.788, 17.342], [7.467, 7.765, 23.398], [6.098, 4.265, 21.924], [9.91, 4.262, 23.443], [3.356, 7.893, 19.095], [2.26, 2.512, 21.424], [9.049, 3.639, 19.421], [2.214, 7.767, 23.376], [0.874, 0.963, 19.584], [0.444, 9.452, 18.975], [8.634, 1.653, 17.914], [8.762, 6.011, 23.024], [4.383, 8.663, 15.562], [7.466, 4.264, 23.398], [7.516, 9.522, 21.443], [8.348, 1.126, 15.993], [9.914, 0.762, 23.445], [6.005, 8.041, 19.81], [6.102, 0.766, 21.928], [7.254, 6.407, 14.491], [4.987, 2.515, 21.634], [6.097, 7.766, 21.925], [6.74, 4.398, 16.52], [0.69, 7.525, 19.76], [4.535, 3.091, 16.776], [4.486, 6.362, 17.144], [3.48, 9.942, 17.622], [6.172, 3.001, 15.479], [9.382, 3.403, 14.555], [10.12, 3.591, 12.966], [-0.215, 5.602, 12.916], [9.654, 5.563, 19.43], [3.394, 0.2, 12.608], [6.354, 1.299, 16.078], [9.604, 7.403, 13.472], [2.954, 2.729, 16.064], [4.82, 10.443, 16.274], [6.315, 0.787, 19.859], [9.882, 7.183, 16.212], [3.573, 4.349, 19.144], [8.252, 6.004, 16.384], [6.215, 3.96, 19.493], [5.45, 6.987, 15.36]]}, "run_times": ["melt and quench of 2 cells with the learned potential PET-MAD, 64 runs (164 atoms): 2,060 to 5,225 s each on 4 vCPUs (AMD EPYC, Intel Xeon).", "r²SCAN relaxation, 128 runs (164 atoms): 98 to 963 s each on 16 vCPUs (AMD EPYC, Intel Xeon).", "HSE06 single point, 4 runs (164 atoms): 377 to 1,376 s each on 16 vCPUs (AMD EPYC, Intel Xeon)."]}